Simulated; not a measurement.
{"formula": "TmP5", "space_group": "P2_1/m", "property": "orbital make-up of the electronic states", "method": {"name": "r²SCAN, with Löwdin's projections of the states", "program": "our DFT code", "known_error": "In our tests on 61 crystals, our DFT code and VASP agreed within 0.05 eV on a centre and 1 point on a share nine times in ten, but another choice of orbitals often changes a share by 10 to 60% of itself, and typically moves a centre by 0.1 eV, or by 0.3 for an early metal's d and 0.7 for a metal's p."}, "notes": ["Our DFT code projects the states on free atoms' orbitals, made orthogonal by Löwdin's method, and our own script averages over energy, so counts and shares are approximate.", "A shell's centre is the mean energy of the middle 80% of its filled states, over all its element's atoms, and its marks are the means around their 10% and 90% points. Its count includes its share of the bonds, so a formally empty shell has one too.", "Energies are from the valence-band top, and states are counted down to −17 eV. A shell may have gaps between its marks, so its centre is a mean and needn't be a level. Weight in a distant band can pull a mark far out, and the centre too.", "The shares of the highest filled and the lowest empty state are means over any states that are degenerate with them. Those within 0.3 eV can differ, since a flatter band nearby can outweigh that state.", "The rest of the states lies in shells that aren't named, such as most elements' outer s, or in no orbital, as between the atoms. Most metals' empty p shells aren't projected on, so their neighbours' counts and shares take in part of that weight.", "The d shell of Tm is wide enough to take in part of the neighbours' states, so its weight in the filled states can be too high.", "The remaining notes are on the crystal's structure and ground state.", "Tm is calculated as trivalent, with its 4f electrons held in the core, so their moment and levels are left out. Its PAW file is pslibrary's, regenerated with an added f projector that was set by agreement with VASP.", "Tm's empty 4f level may really lie below the conduction band, and narrow the gap."], "caution": "The crystal's structure or ground state is in some doubt; see the notes after the results.", "values": {"filled_shells": {"Tm 5d": {"electrons_per_atom": 1.9, "centre_eV": -2.92, "lower_mark_eV": -9.6, "upper_mark_eV": -0.7}, "P 3p": {"electrons_per_atom": 3.5, "centre_eV": -3.84, "lower_mark_eV": -9.7, "upper_mark_eV": -1.1}}, "shares_within_0.3_eV_of_the_valence_band_top_percent": {"P 3p": 83, "Tm 5d": 13, "the rest": 5}, "shares_within_0.3_eV_of_the_conduction_band_bottom_percent": {"P 3p": 56, "Tm 5d": 19, "the rest": 26}, "shares_of_the_highest_filled_state_percent": {"P 3p": 81, "Tm 5d": 16, "the rest": 3}, "shares_of_the_lowest_empty_state_percent": {"P 3p": 55, "Tm 5d": 17, "the rest": 28}}, "structure": {"cell": {"a": 4.926, "b": 9.335, "c": 5.314, "beta": 102.45}, "sites": [["Tm", "2e", 0.0014, 0.25, 0.3474], ["P", "2e", 0.275, 0.25, 0.8916], ["P", "4f", 0.285, 0.5286, 0.4041], ["P", "4f", 0.3841, 0.5929, 0.0437]], "relaxed_in": "r²SCAN", "starting_structure": "a calculated one from the Materials Project"}, "ground_state": {"method": "r²SCAN", "program": "our DFT code", "energy_above_hull_meV_per_atom": 0, "magnetic_order_without_4f_moments": "none"}, "notes_on_the_results": {"notes": ["The remaining notes are on the crystal's structure and ground state.", "In r²SCAN, a gap as narrow as this crystal's is often half the real one, or less."]}, "run_times": {"this_property": ["Our DFT code, r²SCAN single point with density of states (12 atoms, 108 k-points, 792-point k-mesh for the density of states): 21 s on 16 vCPUs (AMD EPYC)."]}}